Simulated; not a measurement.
{"formula": "Ge2Br3Cl", "space_group": "C2/m", "property": "orbital make-up of the electronic states", "method": {"name": "r²SCAN+rVV10, with Löwdin's projections of the states", "program": "our DFT code", "known_error": "In our tests on 61 crystals, our DFT code and VASP agreed within 0.05 eV on a centre and 1 point on a share nine times in ten, but another choice of orbitals often changes a share by 10 to 60% of itself, and typically moves a centre by 0.1 eV, or by 0.3 for an early metal's d and 0.7 for a metal's p."}, "notes": ["Our DFT code projects the states on free atoms' orbitals, made orthogonal by Löwdin's method, and our own script averages over energy, so counts and shares are approximate.", "A shell's centre is the mean energy of the middle 80% of its filled states, over all its element's atoms, and its marks are the means around their 10% and 90% points. Its count includes its share of the bonds, so a formally empty shell has one too.", "Energies are from the valence-band top, and states are counted down to −17 eV. A shell may have gaps between its marks, so its centre is a mean and needn't be a level. Weight in a distant band can pull a mark far out, and the centre too.", "The shares of the highest filled and the lowest empty state are means over any states that are degenerate with them. Those within 0.3 eV can differ, since a flatter band nearby can outweigh that state.", "The rest of the states lies in shells that aren't named, such as most elements' outer s, or in no orbital, as between the atoms.", "These states are calculated without spin–orbit coupling, which would split Br 4p.", "The remaining notes are on the crystal's structure and ground state.", "The gap of a halide in r²SCAN+rVV10 is typically 25 to 35% too narrow, by our tests."], "structure": {"cell": {"a": 17.485, "b": 3.942, "c": 12.639, "beta": 125.81}, "sites": [["Ge", "4i", 0.1114, 0, 0.3675], ["Ge", "4i", 0.3787, 0, 0.1041], ["Br", "4i", 0.0515, 0, 0.6811], ["Br", "4i", 0.1748, 0, 0.0725], ["Br", "4i", 0.3317, 0, 0.4565], ["Cl", "4i", 0.4651, 0, 0.8366]], "relaxed_in": "r²SCAN+rVV10", "starting_structure": "a calculated one from the Alexandria database"}, "values": {"filled_shells": {"Ge 4s": {"electrons_per_atom": 1.9, "centre_eV": -6.11, "lower_mark_eV": -9.3, "upper_mark_eV": -0.5}, "Ge 4p": {"electrons_per_atom": 1.6, "centre_eV": null, "lower_mark_eV": null, "upper_mark_eV": -1.8}, "Br 4p": {"electrons_per_atom": 5.2, "centre_eV": -2.37, "lower_mark_eV": -4.6, "upper_mark_eV": -0.8}, "Cl 3p": {"electrons_per_atom": 5.3, "centre_eV": -3.01, "lower_mark_eV": -5.4, "upper_mark_eV": -1.3}}, "shares_within_0.3_eV_of_the_valence_band_top_percent": {"Br 4p": 62, "Ge 4s": 24, "Cl 3p": 10, "Ge 4p": 3, "the rest": 1}, "shares_within_0.3_eV_of_the_conduction_band_bottom_percent": {"Ge 4p": 76, "Br 4p": 7, "Ge 4s": 1, "Cl 3p": 1, "the rest": 15}, "shares_of_the_highest_filled_state_percent": {"Br 4p": 62, "Ge 4s": 24, "Cl 3p": 10, "Ge 4p": 2, "the rest": 1}, "shares_of_the_lowest_empty_state_percent": {"Ge 4p": 79, "Br 4p": 3, "Ge 4s": 1, "the rest": 17}}, "ground_state": {"method": "r²SCAN+rVV10", "program": "our DFT code", "energy_above_hull_meV_per_atom": 26, "magnetic_order": "none"}, "notes_on_the_results": {"notes": ["Part of Ge 4p lies far down, among the s bands, which pull its lower mark down to −14.6 eV, and can pull its centre too, which comes out at −4.49 eV, so neither is given as a value."]}, "run_times": {"this_property": ["Our DFT code, r²SCAN+rVV10 single point with density of states (12 atoms, 7×7×7 k-mesh, 15×15×15 k-mesh for the density of states): 3.0 min on 16 vCPUs (Intel Xeon)."]}}